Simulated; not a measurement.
{"material": "Pt(111) on WSi₂(001) (molybdenum disilicide structure)", "family": "metal films on ceramics with which they would react", "design": {"metal": "Pt(111)", "substrate": "WSi2(001)"}, "interface": "Pt(111) on WSi₂(001) (molybdenum disilicide structure)", "metal_structure": "fcc", "model": "A clean film on a clean face, at 0 K. It is strained to a common cell with at least six of its atoms to a layer, and never to a smaller one or a multiple of that, even where the two lattices match, so it usually meets the face at many different sites. The work of adhesion is the work to part them, or twice the metal's surface energy if that is less. The contact angle follows from it by the Young–Dupré equation.", "method": "r²SCAN+rVV10 with PAW at 450 eV, in the DFT code. The learned potential PET-MAD searched for the face's reconstruction and the film's placing, and DFT relaxed the lowest that it found, with the ceramic's lower half held and the film's outer layers rigid. There is no dipole correction. Each material's crystal and surface energy, and an insulator's band edges, were calculated once beforehand, and aren't among this design's timed runs.", "check_against_measurements": {"summary": "This method failed its check. On 45 pairs that would react, changes in the work of adhesion were 1.3 J/m² from those of liquid drops, mostly read at second hand, where 0.45 was allowed and predicting none gives 0.94. Under half of the large changes had the right sign. The drops' works were divided by 0.78, for temperature. A real drop lies on the products of its reaction, while this film lies on the unreacted crystal. The angle was not scored, and the height and any barrier are unchecked.", "properties": {}}, "work_of_adhesion_J_per_m2": 4.2, "work_to_part_J_per_m2": 4.88, "work_to_part_before_sides_relax_J_per_m2": 5.33, "work_to_part_by_PET_MAD_J_per_m2": 3.98, "given_back_as_sides_relax_J_per_m2": {"film": 0.4, "ceramic": 0.05}, "contact_angle_degrees": 0, "metal_surface_energy_J_per_m2": 2.1, "ceramic_surface_energy_mean_of_both_faces_J_per_m2": 2.97, "first_layer_above_highest_ceramic_atom_angstrom": 1.84, "first_layer_to_nearest_ceramic_atom": {"Pt–Si": {"least_angstrom": 2.27, "mean_angstrom": 2.34, "film_atoms": 11, "film_atoms_near_the_least": 11, "near_means_within_angstrom": 0.35}, "Pt–W": {"least_angstrom": 2.96, "mean_angstrom": 3.37, "film_atoms": 11, "film_atoms_near_the_least": 7, "near_means_within_angstrom": 0.35}}, "in_the_top_angstrom_of_a_cell_of_the_bare_face": "1 Si", "area_angstrom2": 71.9, "film_principal_strains": [0.0392, -0.0572], "angle_as_laid_between_film_shortest_in_plane_bond_and_face_shortest_repeat_degrees": 12.5, "k_mesh": [6, 2, 1], "crystals": ["WSi₂ is indexed in I4/mmm, with a = 3.205 Å, c = 7.796 Å, as DFT relaxed it. It started from the Crystallography Open Database's entry 1532195, which PET-MAD relaxed first."], "structure_relaxed_by_PET_MAD": {"cell_angstrom": [[3.205, 3.205, 0.0], [-12.822, 9.616, 0.0], [0.0, 0.0, 30.226]], "elements": ["Si", "Si", "Si", "Si", "Si", "Si", "Si", "W", "W", "W", "W", "W", "W", "W", "Si", "Si", "Si", "Si", "Si", "Si", "Si", "Si", "Si", "Si", "Si", "Si", "Si", "Si", "W", "W", "W", "W", "W", "W", "W", "Si", "Si", "Si", "Si", "Si", "Si", "Si", "Si", "Si", "Si", "Si", "Si", "Si", "Si", "W", "W", "W", "W", "W", "W", "W", "Si", "Si", "Si", "Si", "Si", "Si", "Si", "Pt", "Pt", "Pt", "Pt", "Pt", "Pt", "Pt", "Pt", "Pt", "Pt", "Pt", "Pt", "Pt", "Pt", "Pt", "Pt", "Pt", "Pt", "Pt", "Pt", "Pt", "Pt", "Pt", "Pt", "Pt", "Pt", "Pt", "Pt", "Pt", "Pt", "Pt", "Pt", "Pt", "Pt", "Pt", "Pt", "Pt", "Pt", "Pt", "Pt", "Pt", "Pt", "Pt", "Pt"], "positions_angstrom": [[-8.014, 11.219, 5.5], [-4.808, 8.013, 5.5], [-8.014, 8.013, 5.5], [-1.603, 4.808, 5.5], [-4.808, 4.808, 5.5], [1.602, 1.603, 5.5], [-1.603, 1.603, 5.5], [-9.616, 9.616, 6.761], [-6.411, 6.411, 6.761], [-6.411, 9.616, 6.761], [-3.206, 3.206, 6.761], [-3.206, 6.411, 6.761], [-0.0, 0.0, 6.761], [-0.0, 3.206, 6.761], [-8.014, 11.219, 8.028], [-4.808, 8.014, 8.028], [-8.014, 8.014, 8.028], [-1.603, 4.808, 8.028], [-4.808, 4.808, 8.028], [1.603, 1.603, 8.028], [-1.603, 1.603, 8.028], [-9.616, 9.616, 9.328], [-6.411, 6.411, 9.328], [-6.411, 9.616, 9.328], [-3.205, 3.206, 9.328], [-3.205, 6.411, 9.328], [-0.0, 0.0, 9.328], [-0.0, 3.206, 9.328], [-8.014, 11.219, 10.631], [-4.808, 8.014, 10.631], [-8.014, 8.014, 10.631], [-1.603, 4.808, 10.631], [-4.808, 4.808, 10.631], [1.603, 1.603, 10.631], [-1.603, 1.603, 10.631], [-9.615, 9.617, 11.924], [-6.409, 6.409, 11.944], [-6.408, 9.615, 11.924], [-3.203, 3.206, 11.93], [-3.203, 6.411, 11.938], [0.0, -0.0, 11.944], [0.002, 3.205, 11.938], [-8.013, 11.225, 13.249], [-4.798, 8.005, 13.267], [-8.005, 8.01, 13.248], [-1.596, 4.812, 13.252], [-4.815, 4.823, 13.275], [1.597, 1.61, 13.267], [-1.585, 1.593, 13.275], [-9.621, 9.624, 14.475], [-6.421, 6.424, 14.547], [-6.401, 9.611, 14.476], [-3.202, 3.209, 14.483], [-3.202, 6.417, 14.528], [3.219, 3.194, 14.547], [0.006, 3.208, 14.527], [-7.962, 11.083, 15.797], [-4.845, 8.022, 15.82], [-8.145, 8.061, 15.797], [-1.636, 4.771, 15.78], [-4.772, 4.751, 15.841], [1.617, 1.562, 15.82], [-1.654, 1.631, 15.839], [-5.877, 12.857, 17.463], [-6.37, 10.144, 17.462], [-7.886, 14.895, 18.046], [-8.565, 12.383, 17.572], [-13.036, 13.623, 17.494], [-10.502, 14.299, 18.008], [-15.22, 15.807, 17.496], [-12.535, 16.309, 17.454], [-17.156, 17.753, 18.046], [-14.545, 18.342, 18.01], [-16.46, 20.278, 17.569], [-7.897, 10.714, 19.953], [-5.305, 11.327, 19.951], [-9.909, 12.738, 20.229], [-7.271, 13.279, 20.149], [-12.055, 14.847, 20.145], [-9.407, 15.431, 20.238], [-13.993, 16.786, 20.142], [-11.417, 17.422, 19.92], [-16.103, 18.931, 20.229], [-16.613, 16.227, 20.236], [-18.767, 18.365, 20.15], [-6.81, 11.828, 22.459], [-7.393, 9.206, 22.459], [-8.85, 13.868, 22.459], [-9.433, 11.245, 22.459], [-10.89, 15.908, 22.459], [-11.473, 13.285, 22.459], [-12.93, 17.948, 22.459], [-13.512, 15.325, 22.459], [-14.97, 19.987, 22.459], [-15.552, 17.365, 22.459], [-17.592, 19.404, 22.459], [-5.742, 12.896, 24.726], [-6.325, 10.274, 24.726], [-7.782, 14.936, 24.726], [-8.364, 12.314, 24.726], [-13.027, 13.771, 24.726], [-10.404, 14.354, 24.726], [-15.067, 15.811, 24.726], [-12.444, 16.393, 24.726], [-17.106, 17.85, 24.726], [-14.484, 18.433, 24.726], [-16.524, 20.473, 24.726]]}, "structure_relaxed_by_DFT": {"cell_angstrom": [[3.205, 3.205, 0.0], [-12.822, 9.616, 0.0], [0.0, 0.0, 30.226]], "elements": ["Si", "Si", "Si", "Si", "Si", "Si", "Si", "W", "W", "W", "W", "W", "W", "W", "Si", "Si", "Si", "Si", "Si", "Si", "Si", "Si", "Si", "Si", "Si", "Si", "Si", "Si", "W", "W", "W", "W", "W", "W", "W", "Si", "Si", "Si", "Si", "Si", "Si", "Si", "Si", "Si", "Si", "Si", "Si", "Si", "Si", "W", "W", "W", "W", "W", "W", "W", "Si", "Si", "Si", "Si", "Si", "Si", "Si", "Pt", "Pt", "Pt", "Pt", "Pt", "Pt", "Pt", "Pt", "Pt", "Pt", "Pt", "Pt", "Pt", "Pt", "Pt", "Pt", "Pt", "Pt", "Pt", "Pt", "Pt", "Pt", "Pt", "Pt", "Pt", "Pt", "Pt", "Pt", "Pt", "Pt", "Pt", "Pt", "Pt", "Pt", "Pt", "Pt", "Pt", "Pt", "Pt", "Pt", "Pt", "Pt", "Pt", "Pt"], "positions_angstrom": [[-8.014, 11.219, 5.5], [-4.808, 8.013, 5.5], [-8.014, 8.013, 5.5], [-1.603, 4.808, 5.5], [-4.808, 4.808, 5.5], [1.602, 1.603, 5.5], [-1.603, 1.603, 5.5], [-9.616, 9.616, 6.761], [-6.411, 6.411, 6.761], [-6.411, 9.616, 6.761], [-3.206, 3.206, 6.761], [-3.206, 6.411, 6.761], [-0.0, 0.0, 6.761], [-0.0, 3.206, 6.761], [-8.014, 11.219, 8.028], [-4.808, 8.014, 8.028], [-8.014, 8.014, 8.028], [-1.603, 4.808, 8.028], [-4.808, 4.808, 8.028], [1.603, 1.603, 8.028], [-1.603, 1.603, 8.028], [-9.616, 9.616, 9.328], [-6.411, 6.411, 9.328], [-6.411, 9.616, 9.328], [-3.205, 3.206, 9.328], [-3.205, 6.411, 9.328], [0.0, 0.0, 9.328], [0.0, 3.206, 9.328], [-8.014, 11.219, 10.631], [-4.808, 8.014, 10.631], [-8.014, 8.014, 10.631], [-1.603, 4.808, 10.631], [-4.808, 4.808, 10.631], [1.603, 1.603, 10.631], [-1.603, 1.603, 10.631], [-9.616, 9.61, 11.924], [-6.416, 6.409, 11.944], [-6.417, 9.616, 11.923], [-3.208, 3.203, 11.924], [-3.205, 6.404, 11.938], [-0.002, -0.006, 11.944], [-0.006, 3.206, 11.938], [-8.028, 11.222, 13.245], [-4.806, 7.997, 13.244], [-8.01, 7.998, 13.245], [-1.607, 4.803, 13.238], [-4.827, 4.821, 13.256], [1.587, 1.604, 13.244], [-1.59, 1.583, 13.256], [-9.629, 9.617, 14.482], [-6.429, 6.414, 14.552], [-6.41, 9.603, 14.482], [-3.21, 3.2, 14.475], [-3.211, 6.408, 14.529], [3.209, 3.188, 14.553], [-0.002, 3.2, 14.528], [-7.97, 11.072, 15.808], [-4.88, 8.013, 15.792], [-8.159, 8.055, 15.808], [-1.642, 4.768, 15.773], [-4.773, 4.71, 15.83], [1.604, 1.531, 15.791], [-1.699, 1.637, 15.83], [-5.878, 12.856, 17.463], [-6.373, 10.146, 17.462], [-7.868, 14.912, 17.989], [-8.552, 12.378, 17.582], [-13.048, 13.636, 17.497], [-10.48, 14.306, 17.961], [-15.209, 15.797, 17.499], [-12.54, 16.305, 17.41], [-17.138, 17.772, 17.989], [-14.54, 18.365, 17.961], [-16.466, 20.293, 17.578], [-7.903, 10.709, 19.909], [-5.308, 11.319, 19.906], [-9.9, 12.753, 20.168], [-7.272, 13.28, 20.084], [-12.055, 14.846, 20.067], [-9.398, 15.444, 20.169], [-13.993, 16.785, 20.064], [-11.418, 17.42, 19.86], [-16.086, 18.94, 20.169], [-16.601, 16.236, 20.168], [-18.766, 18.362, 20.086], [-6.786, 11.854, 22.365], [-7.368, 9.232, 22.365], [-8.825, 13.894, 22.365], [-9.408, 11.272, 22.365], [-10.865, 15.934, 22.365], [-11.448, 13.312, 22.365], [-12.905, 17.974, 22.365], [-13.488, 15.351, 22.365], [-14.945, 20.014, 22.365], [-15.528, 17.391, 22.365], [-17.567, 19.431, 22.365], [-5.717, 12.923, 24.632], [-6.3, 10.3, 24.632], [-7.757, 14.963, 24.632], [-8.34, 12.34, 24.632], [-13.002, 13.797, 24.632], [-10.379, 14.38, 24.632], [-15.042, 15.837, 24.632], [-12.419, 16.42, 24.632], [-17.082, 17.877, 24.632], [-14.459, 18.46, 24.632], [-16.499, 20.499, 24.632]]}, "work_of_adhesion_is_capped": "The calculated work to part is larger than the metal's own work of cohesion, so the work of adhesion is the latter. The work to part is the interface's, and a margin of under about 0.1 J/m² doesn't settle which would break first.", "notes_on_the_results": {"warnings": ["By PET-MAD's energies of known phases, these two would react, by 0.52 eV an atom. This is their contact before any new phase has grown."]}, "run_times": ["search of a film's placings with PET-MAD (107 atoms): 51 s on 16 vCPUs (AMD EPYC).", "r²SCAN+rVV10 relaxation of a slab, 5 runs (44 to 107 atoms): 97 to 659 s each on 16 vCPUs (Intel Xeon)."]}